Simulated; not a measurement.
{"formula": "Pb2NbO2(SeO3)2Cl", "space_group": "P2_1", "property": "the band gap in LAK, TASK, mTASK or HLE17, semilocal stand-ins for a hybrid", "method": {"name": "a meta-GGA made for gaps, starting from the crystal as relaxed in r²SCAN", "program": "VASP 6.6.1", "settings": {"functional": "mTASK"}, "run_in": "mTASK", "in_general": "Each meta-GGA is self-consistent on the ground state's structure and magnetic order, without spin–orbit coupling. Against measured gaps, our mean signed errors for s–p semiconductors and for insulators over 4.5 eV were: TASK +0.1 and −0.5 eV, mTASK +0.4 and +0.5, LAK −0.2 and −2.4, HLE17 −0.3 and −1.7, and r²SCAN −0.6 and −2.5. All were low for oxides with empty d shells, and TASK averaged −0.7 in oxides and fluorides. VASP gives the levels, and our own scripts find the band edges. Any check in GPAW calls Libxc through a wrapper of our own for LAK and HLE17, and makes some of its PAW files afresh.", "caveats": ["With Tl, Pb or Bi, mTASK's gaps lay 1.0 eV over the measured ones on average in our six tests, partly for want of spin–orbit coupling."]}, "notes": ["With Tl, Pb or Bi, mTASK's gaps lay 1.0 eV over the measured ones on average in our six tests, partly for want of spin–orbit coupling."], "structure": {"cell": {"a": 8.656, "b": 5.429, "c": 10.803, "beta": 112.31}, "sites": [["Pb", "2a", 0.1837, 0, 0.202], ["Pb", "2a", 0.3122, 0.4523, 0.5213], ["Nb", "2a", 0.342, 0.4465, 0.9302], ["Se", "2a", 0.1142, 0.9479, 0.7932], ["Se", "2a", 0.483, 0.4443, 0.2715], ["Cl", "2a", 0.1421, 0.9306, 0.4523], ["O", "2a", 0.0918, 0.3998, 0.2654], ["O", "2a", 0.1262, 0.2184, 0.8807], ["O", "2a", 0.1759, 0.7344, 0.923], ["O", "2a", 0.3185, 0.3815, 0.1267], ["O", "2a", 0.3289, 0.505, 0.7648], ["O", "2a", 0.421, 0.6967, 0.3339], ["O", "2a", 0.4383, 0.2198, 0.3672], ["O", "2a", 0.4695, 0.1415, 0.9637]], "relaxed_in": "r²SCAN", "starting_structure": "a measured one from the Crystallography Open Database"}, "values": {"band_gap_in_mTASK_in_eV": 3.42, "excess_of_the_least_direct_gap_over_the_band_gap_in_mTASK_in_eV": 0.06}, "notes_on_the_results": {"notes": ["Band gap in mTASK, by VASP, on the structure that r²SCAN gave: 3.42 eV, indirect, from a point near k = (0, 0.33, 0.5) to Γ. The least direct gap is 3.48 eV, at the zone-boundary point k = (0, 0, 0.5). Here k is in the reciprocal axes of the conventional cell.", "Band gap in r²SCAN itself, by our DFT code in the ground state: 2.77 eV, indirect, from a point near k = (0, 0.38, 0.5) to Γ."]}, "run_times": {"this_calculation": ["VASP, mTASK ground state and band-edge search (28 atoms, 24 k-points): 21 min on 16 vCPUs (AMD EPYC)."]}}